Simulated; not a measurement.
{"reaction": "TeMe(NEt2) → TeMe + NEt2", "what": "Loss of NEt2 from (diethylamido)(methyl)tellurium as a radical, in the gas", "ligands": {"Me": "methyl", "NEt2": "diethylamido"}, "about": "Each species is calculated as one uncharged molecule in vacuum, in its lowest form found, whatever its form in a real solid, liquid or vapour. Molecules are chosen to fill series, and some have never been made.", "series": ["Loss of NEt2 from MMe(NEt2) as a radical, in the gas", "Loss of X from TeMeX as a radical, in the gas", "Loss of NEt2 from Te(NEt2)Z as a radical, in the gas"], "method": {"program": "The DFT code, in Gaussian basis sets, with all electrons and scalar relativity (X2C).", "structures": "Shapes, conformers and spins were searched with the learned potential OrbMol-v2. The lowest few of each spin were then relaxed in PBE0-D3(BJ), which also gave the harmonic vibrations. That used x2c-TZVPPall on C and H, and the energies' basis on other atoms.", "energies": "Single points on those structures, each with a search for lower electronic states, in x2c-TZVPPall (quadruple zeta from K on) with added diffuse functions, and with no counterpoise correction. Open shells are unrestricted, and so is a singlet where that lowers it. Each species has the spin that is lowest in ωB97M-V, which is the main method. ωB97M(2) is a double hybrid.", "CCSD(T)": "On restricted Hartree–Fock orbitals, in x2c-TZVPPall, plus MP2's change on going to x2c-QZVPPall with added diffuse functions. Hf to Hg instead have cc-pwCVTZ-PP and cc-pwCVQZ-PP, with core potentials. The valence is correlated, with any shells just under it, and the rest is frozen. It isn't extrapolated to a complete basis.", "thermal_terms": "An ideal gas at 1 bar, of rigid rotors with PBE0-D3(BJ)'s unscaled harmonic vibrations. The entropy of modes under about 100 cm⁻¹ is damped by Grimme's formula. Only one conformer counts, so entropies and free energies of floppy molecules are rough. All the methods share these terms, and the spin–orbit shift.", "charges_and_bond_orders": "Intrinsic charges and spin populations come from the DFT code's own form of intrinsic atomic orbitals, and bond orders are Wiberg–Mayer indices in similar orbitals.", "spin_orbit_coupling": "Its shift is that of self-consistent two-component PBE0, in a triple-zeta basis with spin–orbit core potentials on heavy atoms. A light degenerate radical has its first-order lowering instead, and a free F, Cl or Br atom has its hydride's shift plus that lowering (an atom's from the DFT code's built-in PBE atom)."}, "check_against_measurements": "This reaction counts as unchecked, as the check had too few cases like it. On 36 measured main-group bond enthalpies (nearly all to H, halogens or alkyls, and none of them to Ga or In), ωB97M-V is off by a mean of 10 kJ/mol (3.1%), and passes the marks that were set beforehand.", "check_of_the_search": "Of 139 random reactions that were searched again, with 2.5 times the effort and other random starts, 0 of 263 species and 2 of 32 saddles came out over 4 kJ/mol lower. The largest fall in a barrier was 41 kJ/mol (13%). The reaction enthalpies moved by a mean of 0.1 kJ/mol (0.04%). That leaves out 1 whose repeat hadn't ended.", "doubts": ["TeMe has a degenerate ground state, whose spin–orbit lowering (about 22 kJ/mol to first order) is treated only roughly, and may be missed in part or wholly. Every method shares that error."], "products_less_reactants": {"enthalpy_at_298_K_kJ_per_mol": {"ωB97M-V": 159.6, "PBE0-D3(BJ)": 157.5, "r²SCAN-D4": 142.0, "ωB97M(2)": 174.3, "CCSD(T)": 172.5}, "agreement": "The 5 values agree on its sign. They span 32 kJ/mol, or 20% of ωB97M-V's.", "its_parts_kJ_per_mol": {"ωB97M-V electronic energy": 196.3, "spin–orbit shift": -23.1, "PBE0-D3(BJ) zero-point energy": -15.4, "heating to 298 K": 1.8}, "PBE0-D3(BJ)_entropy_at_298_K_J_per_mol_K": 173, "ωB97M-V_Gibbs_energy_at_1_bar_kJ_per_mol": {"298 K": 108, "500 K": 72, "700 K": 36}, "D3(BJ)_dispersion's_part_of_PBE0's_value_kJ_per_mol": 19.2}, "the_broken_bond_in_PBE0-D3(BJ)": {"ligand": "NEt2", "distances_Å": {"Te–N": 2.031}, "bond_order": 0.9, "relaxed_force_constant_N_per_m": 235, "ligand's_intrinsic_charge_e": -0.28, "ligand's_Bader_charge_e": -0.43, "electronic_energy_to_part_the_unrelaxed_fragments_kJ_per_mol": 204, "their_relaxation_afterwards_kJ_per_mol": {"the rest": 0, "the ligand": -10}}, "ceilings_on_the_rate": {"method": "A rough ceiling, as no path was searched: the equilibrium constant, times the rate at which the two products would rejoin if every collision of hard spheres 5 Å across did so, and at most kT/h. A barrier to rejoining, a change of spin or the need to line up makes the real rate lower, perhaps by powers of ten. It's the forward rate alone, in the high-pressure limit, so a small molecule at a reactor's pressure can be far slower, and a surface far faster. The rates aren't checked against measurements, and an error of 10 kJ/mol changes one 8-fold at 300 °C. The methods share their entropies, whose error can be tenfold too, and isn't in the spread.", "200 °C": {"log10_of_the_rate_per_s": {"ωB97M-V": 1.3, "PBE0-D3(BJ)": 1.5, "r²SCAN-D4": 3.2, "ωB97M(2)": -0.3, "CCSD(T)": -0.1}, "spread_across_methods_in_powers_of_ten": 3.6, "in_ωB97M-V": {"set_by": "the products' parting", "ΔH_kJ_per_mol": 158, "log10_of_the_prefactor_of_exp(−ΔH/RT)_per_s": 18.8}}, "300 °C": {"log10_of_the_rate_per_s": {"ωB97M-V": 4.4, "PBE0-D3(BJ)": 4.5, "r²SCAN-D4": 6.0, "ωB97M(2)": 3.0, "CCSD(T)": 3.2}, "spread_across_methods_in_powers_of_ten": 2.9, "in_ωB97M-V": {"set_by": "the products' parting", "ΔH_kJ_per_mol": 158, "log10_of_the_prefactor_of_exp(−ΔH/RT)_per_s": 18.7}}, "400 °C": {"log10_of_the_rate_per_s": {"ωB97M-V": 6.5, "PBE0-D3(BJ)": 6.7, "r²SCAN-D4": 7.9, "ωB97M(2)": 5.4, "CCSD(T)": 5.5}, "spread_across_methods_in_powers_of_ten": 2.5, "in_ωB97M-V": {"set_by": "the products' parting", "ΔH_kJ_per_mol": 156, "log10_of_the_prefactor_of_exp(−ΔH/RT)_per_s": 18.6}}}, "species": [{"species": "TeMe(NEt2)", "name": "(diethylamido)(methyl)tellurium", "formula": "C5H13NTe", "spin": "singlet", "starts_relaxed": {"by the learned potential": 32, "by DFT, until clearly higher": 3}, "in_PBE0-D3(BJ)": {"bonds_to_the_centre": [{"ligand": "Me", "count": 1, "distances_Å": {"Te–C": 2.145}, "bond_order": 0.96, "relaxed_force_constant_N_per_m": 207, "ligand's_intrinsic_charge_e": -0.17}, {"ligand": "NEt2", "count": 1, "distances_Å": {"Te–N": 2.031}, "bond_order": 0.9, "relaxed_force_constant_N_per_m": 235, "ligand's_intrinsic_charge_e": -0.28}], "angles_degrees": {"C–Te–N": [99]}, "centre's_charge_e": {"intrinsic": 0.44, "Bader": 0.67}, "dipole_moment_D": 1.49, "highest_filled_level_eV": -5.78, "orbital_gap_eV": 5.13, "zero_point_energy_kJ_per_mol": 459.0, "entropy_at_298_K_J_per_mol_K": 426, "strongest_harmonic_infrared_bands_[cm⁻¹,km/mol]": [[1399, 40], [2954, 117], [3040, 65], [3052, 42], [3131, 84]], "atoms_Å": "Te 0.000 0.000 0.000; C 1.045 1.263 -1.383; H 0.559 1.249 -2.355; H 0.995 2.270 -0.970; H 2.086 0.960 -1.465; C -1.965 -1.762 -2.136; C -0.460 -1.870 -2.246; N 0.228 -1.773 -0.965; C 1.601 -2.258 -1.045; C 2.222 -2.549 0.303; H -2.273 -0.778 -1.779; H -2.350 -2.510 -1.441; H -2.422 -1.927 -3.114; H -0.083 -1.137 -2.978; H -0.209 -2.856 -2.654; H 2.250 -1.578 -1.621; H 1.561 -3.190 -1.620; H 1.603 -3.251 0.863; H 2.330 -1.642 0.900; H 3.213 -2.987 0.169"}}, {"species": "TeMe", "name": "methyltellurium", "formula": "CH3Te", "spin": "doublet", "⟨S²⟩_in_ωB97M-V": 0.753, "starts_relaxed": {"by the learned potential": 16, "by DFT, until clearly higher": 3}, "in_PBE0-D3(BJ)": {"bonds_to_the_centre": [{"ligand": "Me", "count": 1, "distances_Å": {"Te–C": 2.135}, "bond_order": 1.03, "relaxed_force_constant_N_per_m": 219, "ligand's_intrinsic_charge_e": -0.12}], "centre's_charge_e": {"intrinsic": 0.12, "Bader": 0.19}, "centre's_intrinsic_spin_population": 1.0, "dipole_moment_D": 1.29, "highest_filled_level_eV": -5.91, "orbital_gap_eV": 2.19, "zero_point_energy_kJ_per_mol": 91.1, "entropy_at_298_K_J_per_mol_K": 263, "strongest_harmonic_infrared_bands_[cm⁻¹,km/mol]": [[441, 16], [544, 4], [1250, 7], [1456, 10], [3070, 5]], "atoms_Å": "Te 0.000 0.000 0.000; C -0.967 1.304 1.387; H -1.546 2.053 0.854; H -0.231 1.764 2.041; H -1.639 0.683 1.980"}}, {"species": "NEt2", "name": "diethylaminyl radical", "formula": "C4H10N", "smiles": "CC[N]CC", "spin": "doublet", "⟨S²⟩_in_ωB97M-V": 0.754}], "run_times": ["search over shapes, conformers and spins, with the learned potential OrbMol-v2, 3 runs (5 to 20 atoms): 19 to 105 s each on 4 vCPUs (AMD EPYC).", "PBE0-D3(BJ) relaxations and vibrations, in the DFT code (20 atoms): 401 s on 8 vCPUs (AMD EPYC).", "single points in four functionals, with PBE0's charges and bond orders, in the DFT code (20 atoms): 204 s on 8 vCPUs (AMD EPYC).", "PBE0-D3(BJ) relaxations and vibrations, in the DFT code, 2 runs (5 to 15 atoms): 48 to 118 s each on 4 vCPUs (AMD EPYC).", "single points in four functionals, with PBE0's charges and bond orders, in the DFT code, 2 runs (5 to 15 atoms): 47 to 64 s each on 4 vCPUs (AMD EPYC).", "PBE0 single points without and with spin–orbit coupling, in the DFT code (20 atoms): 14 s on 8 vCPUs (AMD EPYC).", "CCSD(T) in a triple-zeta basis, and MP2 in a quadruple-zeta one, in the DFT code, 2 runs (15 to 20 atoms): 129 to 432 s each on 16 vCPUs (AMD EPYC).", "PBE0 single points without and with spin–orbit coupling, in the DFT code, 2 runs (5 to 15 atoms): 15 to 57 s each on 4 vCPUs (AMD EPYC).", "CCSD(T) in a triple-zeta basis, and MP2 in a quadruple-zeta one, in the DFT code (5 atoms): 40 s on 8 vCPUs (AMD EPYC).", "PBE0-D3(BJ) single points of the two unrelaxed fragments, in the DFT code (5 atoms): 17 s on 4 vCPUs (AMD EPYC)."]}